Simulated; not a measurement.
{"reaction": "[Hg(H₂O)₆]²⁺ + C₃H₄N₂ ⇌ [Hg(C₃H₄N₂)(H₂O)₅]²⁺ + H₂O", "what": "Binding of C₃H₄N₂, to give Hg(II) with 1 × pyrazole, at a net charge of +2", "ligand": {"name": "pyrazole", "as_a_neutral_molecule": "C₃H₄N₂", "SMILES_without_its_movable_protons,_and_with_its_donors_numbered": "c1cc[n-:1][n:2]1"}, "about": "An equilibrium in water at 25 °C and infinite dilution, of the sort that decides what wet etches, cleans and polishes dissolve and keep in solution. A complex here has one central atom, and is given in its lowest form found, with whatever number of bound waters that has. Ions and ligands are crossed to fill series, so many of these species would really precipitate, polymerise or react further, or form too slowly to be seen, and none of that is considered.", "series": ["Binding of C₃H₄N₂, to give M(II) with 1 × pyrazole, at a net charge of +2", "Binding of L, with a charge of 0, to give Hg(II) with 1 × L, at a net charge of +2", "Binding of C₃H₄N₂, to give Hg(II) with n × pyrazole, at a net charge of +2"], "method": {"solvent": "There are two models of the water, both inside a continuum. The fuller one gives each solute 12 explicit outer waters, beyond any that are bound to its centre. The other has no outer waters. The continuum has no hydrogen bonds, and hydrates small or highly charged ions too weakly, so without outer waters a reaction that neutralises charge is often too favourable by many powers of ten.", "structures": "The learned potential OrbMol-v2, with a cheap continuum and corrections from DFT, searched the number of bound waters, the donors, the protons' places, the shape and the conformation. The lowest forms were then relaxed in B3LYP-D4 by PySCF, in C-PCM water with SMD's radii, with def2-SVP on H to F, def2-TZVP on heavier atoms (less the main groups' f functions), and diffuse functions on N, chalcogens and halogens. They were ranked by their free energy in ωB97M-V, the main method, less 8 kJ/mol for each bound water, which is our estimate of its gain from outer waters. The lowest was given outer waters, as were any close second and any likely form with one or two more bound waters, which may last only among outer ones. The lowest of those was then taken, by that method and the potential's vibrations, or by DFT's own where those were in doubt. It's used in every method. The model with no outer waters uses the form from which that cluster was begun, which needn't be its own lowest. Except under its clusters, a species is described below as it is with no outer waters.", "outer_waters": "The learned potential searched about 250 arrangements of the outer waters on that form, and B3LYP-D4 relaxed the whole of the likeliest cluster in which the solute keeps its protons and ligands. Its vibrations are from one-sided differences of DFT's forces, less the potential's estimate of their anharmonic error. A solute X has the chemical potential of X(H₂O)₁₂, less that of (H₂O)₁₂ at a twelfth of the liquid's concentration. One minimum so stands for the liquid's many arrangements. Bound waters may come off as it relaxes, which leaves more than 12 outer ones, and those further ones are subtracted at water's own chemical potential. The solute's conformation isn't searched again among the waters, so it may keep an inner hydrogen bond that they would really open. A free ligand, or an ion with only water's ligands, usually has the mean of two or three independent searches. Any CCSD(T) value with outer waters is ωB97M-V's, plus what CCSD(T) changes in the reaction without them, in which each proton is for this counted as H₃O⁺ less H₂O. There is none if a species has another form among the waters.", "free_energies": "All methods share the terms for nuclear motion: a rigid rotor with B3LYP-D4's unscaled harmonic vibrations, from differences of its forces, with Grimme's free-rotor entropy for modes under about 100 cm⁻¹. Small imaginary wavenumbers, which waters' nearly free turns often give, count as real. The terms include the spin's multiplicity and the symmetry number, which for a complex and its clusters is that of its donors on the nearest ideal polyhedron, halved if it's chiral and its ligand isn't. A linear complex has the whole molecule's, if that is larger. Other forms, conformers and orbital degeneracy aren't counted. Solutes are at 1 mol/L, and water is the pure liquid.", "energies": "Final energies are single points by PySCF, in the def2-TZVPD basis with density fitting, in SMD's continuum of water at 25 °C, with SMD18's radii for Br and I and at least 2 Å for each metal. Elements past Kr have def2's scalar-relativistic core potentials, and there is no other relativity, no spin–orbit coupling and no counterpoise correction. The second continuum is C-PCM, with 1.2 times the van der Waals radii (1.32 Å for H, and at least 2.4 Å for metals) and no surface tensions. The values in a vacuum are on the same structures. There most ions with two or more negative charges don't bind their last electrons, which only the basis holds in. CCSD(T) is a composite estimate of its basis limit in a vacuum, with ωB97M-V's solvation energy added: Hartree–Fock in quadruple zeta, MP2's correlation extrapolated from triple and quadruple zeta (both by PySCF), and Psi4's DLPNO-CCSD(T) less its local MP2 in triple zeta, with its normal cut-offs, but for a tight one on pairs and looser ones on triples. The bases are jun-cc-pV(n+d)Z for H, B to F and Al to Cl, cc-pwCVnZ for the d block, and aug-cc-pwCVnZ less its highest diffuse shell for the heavier p block, with core potentials from Cu on. The d block's outer cores and the heavier p block's d shells are correlated, and other cores are frozen. On 14 small reactions of ours, the local approximation was 0.014 eV (0.6% of their mean size) from canonical CCSD(T) on average, and at most 0.04 eV (3%), and bound every complex a little too weakly.", "water": "With outer waters, a water molecule's chemical potential is the step from (H₂O)₁₂ to (H₂O)₁₃, by the means of about 16 searches of each. Without them, it's that of one molecule in the continuum, at 55.34 mol/L.", "properties": "Charges, spins and Wiberg's bond orders are of ωB97M-V's orbitals in SMD, in intrinsic atomic orbitals that are built on the free atoms' Hartree–Fock orbitals. The frontier levels are that calculation's too, where the lowest empty one is often a diffuse state, and the dipole is about the centre of mass.", "tests": "Of 464 species that were searched again with twice the starts, 13 came out over 14 kJ/mol lower with outer waters, which is 2.5 powers of ten in a constant, and 13 as much higher. The largest fall was 25 kJ/mol. Of 925 searches of outer waters on ions that had several, 1 ended over 25 kJ/mol above their middle one, or the lower of two. Such a stray is left out, but wouldn't be noticed in a complex with a ligand, which nearly always has only one. In 189 reactions with no outer waters, ωB97M-V/def2-QZVPPD was 2.9 kJ/mol from the main method on average (4.2% of their free energies' mean size). In 189 reactions with no outer waters, ωB97M-V by Psi4 was 0.9 kJ/mol from the main method on average (1.3% of their free energies' mean size).", "runs": "The runs below include those on rival forms, whose warnings needn't apply to the forms that are used."}, "results": [{"model": "with 12 outer waters", "equation": "[Hg(H₂O)₆]²⁺ + C₃H₄N₂ ⇌ [Hg(C₃H₄N₂)(H₂O)₅]²⁺ + H₂O", "known_error": "Against 553 binding constants that were measured, or follow from measured constants, ωB97M-V's values with 12 outer waters were 2.5 powers of ten off on average (50% of their mean size), with a mean error of +1.8. The other methods' average misses were: PBE0-D3(BJ) 3.3, r²SCAN-D4 2.9, CCSD(T) 2.5 (on 131). Between like-charged cases that differ only in the ion or the ligand, the 2741 changes were off by 67% of their measured mean size, and 92% of the 1754 of a power of ten or more had the right sign. Within one oxidation state, the 2708 changes were off by 67% of their measured mean size, and 92% of the 1736 of a power of ten or more had the right sign. The check of ωB97M-V, whose marks were 2 powers of ten, 50% and 85%, was missed. For the 270 with a ligand that we class, like this one, as binding by one donor, the mean error was +0.3, with a standard deviation of 1.9. For the 78 with this case's charges, the mean error was +2.4, with a standard deviation of 1.8. For the 16 with this ion, the mean error was +0.4, with a standard deviation of 3.3. Too few have this ligand to give an error for those.", "scatter": "Independent searches of one solute's outer waters scatter by about 6 kJ/mol, which here is a standard deviation of about 1.4 in the value.", "log₁₀ K of binding": {"ωB97M-V": 4.6, "PBE0-D3(BJ)": 5.8, "r²SCAN-D4": 4.7, "CCSD(T)": 6.1}, "agreement": "The 4 methods agree in sign, and span 1.5, or 33% of ωB97M-V's value. They share the structures and the model of the water, whose errors aren't in that spread."}, {"model": "with no outer waters", "equation": "[Hg(H₂O)₆]²⁺ + C₃H₄N₂ ⇌ [Hg(C₃H₄N₂)(H₂O)₅]²⁺ + H₂O", "known_error": "Against 553 binding constants that were measured, or follow from measured constants, ωB97M-V's values with no outer waters were 9.3 powers of ten off on average (185% of their mean size), with a mean error of +9.3. The other methods' average misses were: PBE0-D3(BJ) 10.0, r²SCAN-D4 10.1, LC-ωPBE-D3(BJ) 10.4, CCSD(T) 9.1 (on 188). Between like-charged cases that differ only in the ion or the ligand, the 2741 changes were off by 121% of their measured mean size, and 93% of the 1754 of a power of ten or more had the right sign. Within one oxidation state, the 2708 changes were off by 120% of their measured mean size, and 93% of the 1736 of a power of ten or more had the right sign. The check of ωB97M-V, whose marks were 2 powers of ten, 50% and 85%, was missed. For the 270 with a ligand that we class, like this one, as binding by one donor, the mean error was +6.9, with a standard deviation of 5.1. For the 78 with this case's charges, the mean error was +4.3, with a standard deviation of 3.5. For the 16 with this ion, the mean error was +5.6, with a standard deviation of 5.1. Too few have this ligand to give an error for those.", "log₁₀ K of binding": {"ωB97M-V": 4.8, "PBE0-D3(BJ)": 5.8, "r²SCAN-D4": 4.8, "LC-ωPBE-D3(BJ)": 6.3, "CCSD(T)": 6.2}, "agreement": "The 5 methods agree in sign, and span 1.5, or 31% of ωB97M-V's value. They share the structures and the model of the water, whose errors aren't in that spread.", "in_another_continuum": {"ωB97M-V in C-PCM": 6.6}}], "free_energy's_parts_kJ_per_mol": {"ωB97M-V energy in a vacuum": -136.7, "ωB97M-V SMD solvation": 94.1, "B3LYP-D4 nuclear motion, with spin and symmetry": 15.2, "total with no outer waters": -27.4, "ωB97M-V change to the model with outer waters": 1.1, "total with 12 outer waters": -26.3}, "species": [{"species": "[Hg(H₂O)₆]²⁺", "spin": "singlet", "coordination_number": 6, "shape": "octahedral", "bonds_to_the_centre": [{"donor": "H₂O", "B3LYP-D4_lengths_Å": [2.402, 2.407, 2.409, 2.412, 2.415, 2.415], "ωB97M-V_bond_orders": [0.13, 0.12, 0.12, 0.12, 0.12, 0.12]}], "ωB97M-V_charges_e": {"Hg": 1.53, "H₂O, on average": 0.08}, "most_positive_proton": {"on": "O", "ωB97M-V_charge_e": 0.434, "B3LYP-D4_bond_length_Å": 0.972}, "ωB97M-V_levels_eV": {"highest filled": -11.367, "lowest empty": -0.404}, "ωB97M-V_dipole_D": 6.81, "ωB97M-V_SMD_solvation_energy_kJ_per_mol": -915.9, "CCSD_T1_diagnostic": 0.012, "B3LYP-D4_zero_point_energy_kJ_per_mol": 376.8, "B3LYP-D4_symmetric_stretch_of_the_bonds_to_the_centre_cm⁻¹": 297, "symmetry_number": 24, "searched": {"relaxations by the learned potential": 264, "constitutions ranked by DFT": 12, "forms that DFT began to relax": 9}, "other_forms": [{"form": "[Hg(H₂O)₇]²⁺", "spin": "singlet", "shape": "capped octahedral", "donors": {"H₂O": 7}, "free_energy_above_it_with_no_outer_waters_kJ_per_mol": {"ωB97M-V": 3.3, "PBE0-D3(BJ)": 9.0, "r²SCAN-D4": 0.2, "LC-ωPBE-D3(BJ)": 9.9}}, {"form": "[Hg(H₂O)₅]²⁺", "spin": "singlet", "shape": "trigonal bipyramidal", "donors": {"H₂O": 5}, "free_energy_above_it_with_no_outer_waters_kJ_per_mol": {"ωB97M-V": 6.7, "PBE0-D3(BJ)": 5.3, "r²SCAN-D4": 10.8, "LC-ωPBE-D3(BJ)": 2.3}}], "forms_compared_with_outer_waters": {"about": "Each is from its own search, and as DFT left it. Their free energies are by ωB97M-V and the learned potential's vibrations, and are unsure by about 10 kJ/mol. ", "forms": [{"form": "[Hg(H₂O)₆]²⁺", "spin": "singlet", "shape": "octahedral", "donors": {"H₂O": 6}, "free_energy_kJ_per_mol": 0}, {"form": "[Hg(H₂O)₇]²⁺", "spin": "singlet", "shape": "capped octahedral", "donors": {"H₂O": 7}, "free_energy_kJ_per_mol": 2}]}, "its_clusters_with_outer_waters": [{"hydrogen_bonds_given_to_the_outer_waters": 11, "hydrogen_bonds_taken_from_them": 4, "ωB97M-V_charge_on_them_e": 0.54, "B3LYP-D4_bonds_to_the_centre_Å": {"H₂O": [2.386, 2.406, 2.412, 2.422, 2.432, 2.455]}, "ωB97M-V_chemical_potential_less_that_with_no_outer_waters_kJ_per_mol": -19.4}, {"hydrogen_bonds_given_to_the_outer_waters": 11, "hydrogen_bonds_taken_from_them": 3, "ωB97M-V_charge_on_them_e": 0.63, "B3LYP-D4_bonds_to_the_centre_Å": {"H₂O": [2.362, 2.407, 2.408, 2.448, 2.449, 2.476]}, "ωB97M-V_chemical_potential_less_that_with_no_outer_waters_kJ_per_mol": -22.4}]}, {"species": "C₃H₄N₂", "spin": "singlet", "the_ligands'_movable_protons_are_on": {"ring N": 1}, "most_positive_proton": {"on": "N", "ωB97M-V_charge_e": 0.366, "B3LYP-D4_bond_length_Å": 1.018}, "ωB97M-V_most_negative_donor's_charge_e": -0.34, "ωB97M-V_levels_eV": {"highest filled": -9.419, "lowest empty": 1.356}, "ωB97M-V_dipole_D": 3.29, "ωB97M-V_SMD_solvation_energy_kJ_per_mol": -28.4, "CCSD_T1_diagnostic": 0.012, "B3LYP-D4_zero_point_energy_kJ_per_mol": 186.8, "symmetry_number": 1, "searched": {"relaxations by the learned potential": 132, "constitutions ranked by DFT": 1, "forms that DFT began to relax": 1}, "its_clusters_with_outer_waters": [{"hydrogen_bonds_given_to_the_outer_waters": 1, "hydrogen_bonds_taken_from_them": 2, "ωB97M-V_charge_on_them_e": -0.06, "ωB97M-V_chemical_potential_less_that_with_no_outer_waters_kJ_per_mol": 16.0}, {"hydrogen_bonds_given_to_the_outer_waters": 1, "hydrogen_bonds_taken_from_them": 2, "ωB97M-V_charge_on_them_e": -0.07, "ωB97M-V_chemical_potential_less_that_with_no_outer_waters_kJ_per_mol": 16.1}, {"hydrogen_bonds_given_to_the_outer_waters": 1, "hydrogen_bonds_taken_from_them": 2, "ωB97M-V_charge_on_them_e": -0.06, "ωB97M-V_chemical_potential_less_that_with_no_outer_waters_kJ_per_mol": 13.5}]}, {"species": "[Hg(C₃H₄N₂)(H₂O)₅]²⁺", "spin": "singlet", "coordination_number": 6, "shape": "distorted octahedral", "opposite_each_other": ["H₂O and H₂O", "H₂O and H₂O", "H₂O and ring N of C₃H₄N₂"], "bonds_to_the_centre": [{"donor": "ring N of C₃H₄N₂", "B3LYP-D4_lengths_Å": [2.153], "ωB97M-V_bond_orders": [0.33]}, {"donor": "H₂O", "B3LYP-D4_lengths_Å": [2.289, 2.448, 2.534, 2.549, 2.725], "ωB97M-V_bond_orders": [0.17, 0.09, 0.07, 0.07, 0.04]}], "ωB97M-V_charges_e": {"Hg": 1.49, "C₃H₄N₂": 0.18, "H₂O, on average": 0.07}, "the_ligands'_movable_protons_are_on": {"ring N": 1}, "most_positive_proton": {"on": "O", "ωB97M-V_charge_e": 0.441, "B3LYP-D4_bond_length_Å": 0.973}, "ωB97M-V_levels_eV": {"highest filled": -10.084, "lowest empty": -0.085}, "ωB97M-V_dipole_D": 6.94, "ωB97M-V_SMD_solvation_energy_kJ_per_mol": -819.4, "CCSD_T1_diagnostic": 0.0129, "B3LYP-D4_zero_point_energy_kJ_per_mol": 503.2, "symmetry_number": 4, "searched": {"relaxations by the learned potential": 176, "constitutions ranked by DFT": 12, "forms that DFT began to relax": 9}, "other_forms": [{"form": "[Hg(C₃H₄N₂)(H₂O)₄]²⁺", "spin": "singlet", "shape": "square pyramidal", "donors": {"ring N of C₃H₄N₂": 1, "H₂O": 4}, "the_ligands'_movable_protons_are_on": {"ring N": 1}, "free_energy_above_it_with_no_outer_waters_kJ_per_mol": {"ωB97M-V": -6.2, "PBE0-D3(BJ)": -8.5, "r²SCAN-D4": -4.0, "LC-ωPBE-D3(BJ)": -10.7}}, {"form": "[Hg(C₃H₄N₂)(H₂O)₃]²⁺", "spin": "singlet", "shape": "seesaw", "donors": {"ring N of C₃H₄N₂": 1, "H₂O": 3}, "the_ligands'_movable_protons_are_on": {"ring N": 1}, "free_energy_above_it_with_no_outer_waters_kJ_per_mol": {"ωB97M-V": 2.7, "PBE0-D3(BJ)": -2.9, "r²SCAN-D4": 5.9, "LC-ωPBE-D3(BJ)": -6.8}}], "B3LYP-D4_harmonic_wavenumbers_cm⁻¹": "7 24 28 34 46 54 64 71 75 85 93 97 115 136 149 150 166 180 190 215 229 234 244 277 307 358 370 411 419 438 502 540 613 641 642 754 784 900 921 941 955 1051 1070 1144 1210 1298 1401 1442 1529 1556 1569 1570 1571 1572 1576 3264 3272 3283 3420 3727 3748 3753 3754 3761 3802 3825 3832 3832 3843", "B3LYP-D4_atoms_Å": "Hg 0.000 0.000 0.000; C -3.162 -2.864 -0.126; C -3.323 -2.440 -1.443; C -2.344 -1.452 -1.632; N -1.644 -1.298 -0.498; N -2.149 -2.158 0.403; H -3.692 -3.610 0.464; H -4.050 -2.797 -2.168; H -2.109 -0.853 -2.509; O 1.004 1.283 -1.828; O 1.912 -1.602 -0.521; O -1.348 2.124 0.310; O -0.361 -1.282 2.377; O 1.541 1.144 1.247; H -1.736 -2.177 1.344; H 1.443 0.673 -2.443; H 0.309 1.710 -2.356; H 2.562 -1.571 0.200; H 1.559 -2.506 -0.493; H -2.247 1.888 0.589; H -0.985 2.633 1.053; H 0.441 -1.737 2.678; H -0.595 -0.676 3.098; H 2.334 1.346 0.720; H 1.856 0.595 1.987", "forms_compared_with_outer_waters": {"about": "Each is from its own search, and as DFT left it. Their free energies are by ωB97M-V and the learned potential's vibrations, and are unsure by about 10 kJ/mol. ", "forms": [{"form": "[Hg(C₃H₄N₂)(H₂O)₅]²⁺", "spin": "singlet", "shape": "octahedral", "donors": {"ring N of C₃H₄N₂": 1, "H₂O": 5}, "the_ligands'_movable_protons_are_on": {"ring N": 1}, "free_energy_kJ_per_mol": 0}, {"form": "[Hg(C₃H₄N₂)(H₂O)₄]²⁺", "spin": "singlet", "shape": "trigonal bipyramidal", "donors": {"ring N of C₃H₄N₂": 1, "H₂O": 4}, "the_ligands'_movable_protons_are_on": {"ring N": 1}, "free_energy_kJ_per_mol": 7}]}, "its_clusters_with_outer_waters": [{"hydrogen_bonds_given_to_the_outer_waters": 9, "hydrogen_bonds_taken_from_them": 4, "ωB97M-V_charge_on_them_e": 0.43, "B3LYP-D4_bonds_to_the_centre_Å": {"ring N of C₃H₄N₂": [2.13], "H₂O": [2.151, 2.607, 2.614, 2.651, 2.743]}, "ωB97M-V_chemical_potential_less_that_with_no_outer_waters_kJ_per_mol": -13.7}], "the_first_cluster's_B3LYP-D4_atoms_Å": "Hg 0.000 0.000 0.000; C -3.523 -2.269 -0.602; C -3.439 -1.833 -1.924; C -2.283 -1.039 -1.976; N -1.717 -1.004 -0.762; N -2.475 -1.750 0.060; H -4.246 -2.904 -0.095; H -4.121 -2.061 -2.738; H -1.836 -0.499 -2.807; O 0.751 1.336 -2.118; O 1.560 -1.910 -0.973; O -1.349 2.215 0.262; O -0.868 -1.326 2.239; O 1.618 0.864 1.122; H -2.165 -1.841 1.041; H 0.973 0.607 -2.748; H -0.109 1.726 -2.405; H 2.454 -1.940 -0.552; H 1.151 -2.764 -0.763; H -2.060 2.002 0.916; H -0.791 2.930 0.646; H -0.087 -1.838 2.551; H -1.020 -0.618 2.905; H 2.102 1.543 0.570; H 2.265 0.224 1.574; O 2.540 -4.312 1.238; H 3.176 -3.649 0.885; H 3.087 -5.020 1.611; O 1.328 -0.929 -3.516; H 1.487 -1.395 -2.661; H 2.170 -0.972 -3.994; O 0.828 2.310 3.317; H 0.668 3.174 2.889; H 1.063 1.745 2.544; O 3.157 -0.655 2.530; H 2.543 -1.354 2.865; H 3.288 -0.010 3.269; O -3.264 1.424 2.041; H -2.663 1.177 2.784; H -3.606 0.582 1.703; O 3.274 1.383 4.364; H 2.426 1.825 4.132; H 3.199 1.166 5.305; O 2.331 2.795 -0.507; H 3.208 3.039 -0.838; H 1.851 2.354 -1.253; O -1.714 2.504 -2.412; H -1.728 2.434 -1.425; H -2.392 1.883 -2.718; O 0.483 4.108 1.135; H 0.323 5.035 0.902; H 1.203 3.804 0.537; O 1.391 -2.670 3.072; H 1.351 -3.089 3.945; H 1.767 -3.354 2.458; O -1.361 0.814 3.914; H -0.594 1.432 3.795; H -1.511 0.741 4.868; O 3.948 -2.090 0.339; H 3.913 -1.489 1.117; H 4.825 -1.984 -0.060"}], "run_times": ["a search by a learned potential (OrbMol-v2, with a cheap continuum), with single points by B3LYP-D4 in C-PCM water in PySCF, 3 runs (3 to 19 atoms): 18 to 191 s each on 8 vCPUs (AMD EPYC).", "relaxation of the likeliest forms by B3LYP-D4 in C-PCM water, in PySCF, 4 runs (19 to 25 atoms): 217 to 729 s each on 8 vCPUs (AMD EPYC, Intel Xeon).", "a search by a learned potential (OrbMol-v2, with a cheap continuum), with single points and forces by B3LYP-D4 in C-PCM water in PySCF, 2 runs (22 to 25 atoms): 355 to 680 s each on 8 vCPUs (AMD EPYC).", "relaxation of the likeliest forms by B3LYP-D4 in C-PCM water, in PySCF, 2 runs (3 to 9 atoms): 17 to 26 s each on 4 vCPUs (AMD EPYC).", "vibrations by B3LYP-D4 in C-PCM water, in PySCF, 2 runs (3 to 9 atoms): 5 to 80 s each on 4 vCPUs (AMD EPYC, Intel Xeon).", "def2-TZVPD single points in PySCF, in four functionals in SMD water, and in ωB97M-V also in C-PCM and a vacuum, 12 runs (3 to 25 atoms): 11 to 861 s each on 4 vCPUs (AMD EPYC, Intel Xeon).", "vibrations by B3LYP-D4 in C-PCM water, in PySCF, 7 runs (16 to 25 atoms): 173 to 855 s each on 16 vCPUs (AMD EPYC, Intel Xeon).", "a search of outer waters by a learned potential (OrbMol-v2, with a cheap continuum), 9 runs (45 to 61 atoms): 606 to 1,150 s each on 32 vCPUs (AMD EPYC, Intel Xeon).", "relaxation with outer waters by B3LYP-D4 in C-PCM water, in PySCF, 9 runs (45 to 61 atoms): 387 to 969 s each on 16 vCPUs (AMD EPYC, Intel Xeon).", "def2-TZVPD single points in PySCF, in three functionals in SMD water, 4 runs (58 to 61 atoms): 706 to 980 s each on 32 vCPUs (AMD EPYC, Intel Xeon).", "def2-TZVPD single points in PySCF, in three functionals in SMD water, 5 runs (45 to 55 atoms): 629 to 1,206 s each on 16 vCPUs (AMD EPYC, Intel Xeon).", "vibrations with outer waters by B3LYP-D4 in C-PCM water, in PySCF, 10 runs (45 to 61 atoms): 1,292 to 2,951 s each on 32 vCPUs (AMD EPYC, Intel Xeon)."]}